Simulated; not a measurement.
{"film": "Rh", "face": "Rh(111)", "precursor": "Rh(EtCp)(cod)", "co_reactants": ["NH3", "H2"], "abbreviations": {"EtCpH": "1-ethylcyclopentadiene, C7H10", "EtCp": "ethylcyclopentadienyl, C7H9", "cod": "1,5-cyclooctadiene, C8H12"}, "about": "A calculated cycle of thermal atomic layer deposition (ALD), in growth on one face of the film itself, so it says nothing of nucleation on another material. Its values are calculated, and use a measurement only where they say so. The precursor and the process may never have been tried, and volatility wasn't calculated. * marks an adsorbed species, (g) a gas and (s) a solid. Formulas show which atoms are joined, and no multiple bonds.", "caveat": "In rev-vdW-DF2's tests of this slab with Cl, CO and an adatom, a finer k-mesh than the energies' moved an energy of adsorption by up to 0.01 eV (0.6%), a wider cell (where the site was the same) by 0.04 eV (2.1%), and more held layers by 0.06 eV (3.0%), where the percentages are of those energies' mean size. The clean slab has no moment in rev-vdW-DF2, but r²SCAN+rVV10 has a magnetic state that is 3 meV an atom lower, which isn't used.", "series": ["Thermal ALD on Rh(111) with NH3 and then H2, in which the metal's precursor changes", "Thermal ALD on Rh(111) from Rh(EtCp)(cod), in which the co-reactant changes", "Thermal ALD from Rh(EtCp)(cod) and NH3 and then H2, in which the film or its face changes"], "conditions": "Rh(EtCp)(cod) at 10 Pa for 2 s, then NH3 at 100 Pa for 10 s, then H2 at 100 Pa for 10 s, each followed by 5 s in vacuum.", "method": {"slab": "The slab was cut from the crystal at rev-vdW-DF2's lattice (a = 3.811 Å), and is 6.6 Å thick, with its lowest 50% of atoms held.", "dft": "Plane-wave PAW DFT in our DFT code. Each adsorbed fragment and each step was calculated alone on a slab about 11 to 14 Å wide. Learned potentials proposed poses and paths, and rev-vdW-DF2 gave the structures and the adsorbates' harmonic vibrations. r²SCAN+rVV10, optB88-vdW and RPBE are single points on those. optB88-vdW is close kin to rev-vdW-DF2, so their agreement shows little. RPBE has no dispersion, and can leave a molecule unbound on those structures, which acts as a false barrier to its landing, so its kinetics means little for bulky precursors.", "network": "The steps were listed by rule: the loss of each ligand, the scissions of small fragments, chosen transfers of H and of ligands, and the ways to volatile products. A step outside that list may be faster. A metal complex or silane that any of our cycles doses is taken only in the pose in which it lands, even where a step makes it on the face. Some have a form that is lower by 0.2 to about 2 eV, so such a step can be far too slow. A larger ligand breaks down only by the one or two routes that a rough search with the learned potential PET-MAD found easiest, and takes H in one order. That choice matters: for one Ru precursor, adding other cycles' carbon fragments cut the growth 7 to 600 times, and the precursor's own deposition thousands of times.", "rates": "Harmonic transition-state theory, on the adsorbates' own modes less a saddle's lowest, with those under 50 cm⁻¹ raised to that, and ideal gases with their full entropy. There's no tunnelling, and equivalent paths count once. Diffusion and a molecule's landing in its adsorbed state are assumed to have no barrier. An atom joins or leaves a solid, with no barrier, as a bare adatom. On a flat face a lone one usually lies well above the solid, so the last ligand may leave more easily at a real step or island. A metal atom can also do so with one of the face's O, as at a kink, and in a further run with one halogen. Either can give etching, which may or may not be real. Where DFT's layers of a compound film's own elements, or of Al or Zn, gather into islands, atoms also pass straight between those and the solids, which can speed etching as well as growth, though a step's values are a lone adatom's. Other atoms first have to leave theirs.", "simulation": "Our own mean-field rate equations, with 15 sites a nm² and nothing fitted to measurements, ran from the clean face for up to 100 cycles. Residues can go on building up for thousands, so even a growth that isn't marked as still changing may later fall, or stop. By-products never return, one with a metal, Si or B but no C or H leaves no faster than its vapour pressure in that functional allows (where it isn't also a reactant, and the calculated solids and 100 Pa of O2 can make it up; RPBE's is often many powers of ten above the others', and can give false etching), and the face keeps its structure. In a cycle, residues stay on top and block the face, and a solid that their chemical potentials favour is only noted. The precursor was also run by itself, on the steps that all its cycles on this face share, and once more with its metal's carbides, nitrides, oxides and phosphides free to grow and one atomic layer of the film within reach. Any carbon of its own can also become graphite, with no barrier, in a third such run, and in no other. In those three its own O, and its N except on a nitride, are crowded as its other fragments are. No other solid has a surface of its own, so the model can miss the growth of an oxide that ends a real window. The cycles ended sooner only where they repeated exactly, or were very slow to integrate. Any others are marked as still changing if their deposit varied by over 5% plus 0.005 atoms a nm² in the last 30, unless they swing. A swing's mean can depend on the time steps. Bare foreign adatoms that are under 1e-20 a site name no solid, unless the face also holds islands of them, or bare carbon chains.", "crowding": "A fragment's binding weakens as in DFT's layers of it, or of one with the same two or more atoms other than H, and steeply beyond the densest, which a small cell can make too sharp for a large ligand. Any other, and NH3, is raised by the layer's spreading pressure times its van der Waals footprint, and if it's volatile by at most its binding. Any attraction in DFT's layers is left out, unless single atoms gather into islands. A gas with a calculated vapour pressure counts as volatile above 1e-4 Pa, a sharp switch that can itself start or stop the growth. Only this cycle's own layers lend their curves, so another cycle on this face may crowd the same fragment differently. A molecule that may lie on top of the layer takes almost no room, so one that evaporates slowly can pile up past a layer. A metal complex's saddle is raised as its reactants are, and any other by the mean of its two sides. There are no hydrogen bonds between unlike species, so NH3 and H2O are hindered too much. In 5678 of our rev-vdW-DF2 calculations of a fragment or a saddle in a layer of another, made after this rule was chosen, the mean rise was 0.52 eV, and 0.80 eV by this rule, whose mean error was 0.50 eV (77% of the rises' mean size). 40% of those layers were of O, CO, Cl or F, and 75% on pure metals. A full layer can jam, since a step's products need their whole size in it, which can give a false lack of growth. Growth can be very sensitive to those sizes: making one residue 7% smaller cut one cycle's a hundredfold, and giving fragments that differ only in H their own sizes, in place of one, moved some onsets by over 200 K, in several functionals alike. The model also assumes that H crowds only H, that bare metal atoms crowd only each other, that a co-reactant's own O, N, halogen, Si, B, Al or Zn species crowd only each other (but for O beside a halide or oxide precursor), and that all the rest crowd each other. In DFT's layers those groups do crowd each other. The assumption stands in for a real layer's defects and for reactions on top of it, so the groups' amounts can add up to more than a real face holds. One further run has a single group. Where a layer was calculated in two cells, and its lone fragment binds more strongly in the wider one than in the narrower, that gain is left out, as is any smaller repulsion."}, "checks_against_measurements": ["This model missed our pass mark against published processes (70% of each outcome right, and temperatures within 50 K, better than guessing their median and 75% in order). So did an earlier version, whose cases guided its changes. It ran at its own doses, on flat faces, and is fitted to no case, but wasn't built blind to any. Growth counted, self-limited or not, at any temperature that the paper tried, unless one foreign solid stayed favoured. The figures are rev-vdW-DF2's. Its new cases are too few for a pass. Of 6 processes that grew the metal, it grew it in 3, but all of those are just old cases with one more dose. In 6 that grew an oxide or a nitride, it grew no metal, but nothing else either. For 7 precursors, its temperatures of decomposition were a mean 219 K from the published ones (42% of the absolute temperature; +162 K with its sign), or 120 K (23%; +40 K) if their carbon can become graphite, against 85 K for guessing their median. Many of the published ones are only upper bounds, and one is disputed. On the old cases, which are no test of the changes, it grew the metal in 19 of the 24 that did (RPBE in 4, and rev-vdW-DF2 in 2 if every adsorbate crowds every other), and wrongly in 3 of the 11 that didn't. It was off by 78 K (16%; +58 K) in 18 lowest reported temperatures of growth, against 47 K for guessing, and by 267 K (50%; +255 K) in 8 of decomposition, or 126 K (24%; +37 K) with graphite, against 86 K. Temperatures outside 50 to 650 °C count as those ends, and without graphite 9 of the 15 precursors didn't decompose below 650 °C. Most of the processes that grew the metal burn the ligands of Ru, Rh or Ir, and none confirms the model's growth from a chloride, or of a silicide or an aluminide.", "Against the tabulated enthalpies of 26 whole reactions of 12 precursors (halides, carbonyls and RuO₄), for each molecule of precursor, the mean absolute error was 1.57 eV (47% of the mean size) in rev-vdW-DF2, 1.59 (47%) in r²SCAN+rVV10, 1.94 (57%) in optB88-vdW and 1.76 (52%) in RPBE. Every one was too far uphill in every method, so the methods' spread doesn't show this error. VASP repeated three of them in all but RPBE, and was a further 0.05 to 0.36 eV uphill (2% to 13% of the error). In rev-vdW-DF2, 93 differences between them of over 0.3 eV (5.1 on average) were 15% off, and 95% had the right sign. So rev-vdW-DF2 missed our pass mark (0.5 eV and 15%). For 3 that burn two precursors' ligands, the mean absolute error was 5.53 eV (8.9% of the mean size) in rev-vdW-DF2, 4.46 (7.1%) in r²SCAN+rVV10, 5.67 (9.1%) in optB88-vdW and 4.88 (7.8%) in RPBE. So rev-vdW-DF2 missed our pass mark (the same).", "Against 15 barriers of small molecules on Ru, Rh, Ir and NiAl, derived from measurements (three are those of functionals that match molecular beams, one of them RPBE), the mean absolute error was 0.41 eV (46% of the mean size) in rev-vdW-DF2, 0.50 (55%) in r²SCAN+rVV10, 0.35 (39%) in optB88-vdW and 0.16 (18%) in RPBE. On average rev-vdW-DF2 put the 7 from the gas 0.56 eV (77%) too low, the 5 splittings on the surface 0.29 eV (31%) too low and the 3 recombinations 0.28 eV (22%) too high. In rev-vdW-DF2, 29 differences between them of over 0.2 eV (0.87 on average) were 58% off, and 86% had the right sign. So rev-vdW-DF2 missed our pass mark (0.2 eV and 25%, with differences under 50% off and 85% right in sign). RPBE met it. Trends between faces are barely tested. No measured case had a halogen, a precursor or a large ligand, or was on Mo or a silicide.", "Against 9 binding energies of H, O and small molecules on Ru, Rh and Ir, derived from measurements, the mean absolute error was 0.33 eV (29% of the mean size) in rev-vdW-DF2, 0.49 (43%) in r²SCAN+rVV10, 0.33 (29%) in optB88-vdW and 0.29 (25%) in RPBE. In rev-vdW-DF2, all of them were too strong. RPBE's error is mostly that of NH₃ and two alkanes, which it binds too weakly or not at all. In rev-vdW-DF2, 7 differences between them of over 0.2 eV (0.61 on average) were 25% off, and 100% had the right sign. So rev-vdW-DF2 missed our pass mark (0.2 eV and 25%, with differences under 50% off and 85% right in sign). Trends between faces are barely tested. No measured case had a halogen, a precursor or a large ligand, or was on Mo or a compound."], "this_network": {"fragments": 89, "steps": {"with a saddle": 116, "with an estimated top": 2}, "layers": 13}, "how_steps_are_given": "Each functional's list is the reaction energy and the barrier (electronic, in eV), and log10 of the rate constant per second at 200, 300 and 400 °C. All are for the bare face, and count from reactants that lie apart, so crowding changes them. A rate is the constant times each reactant's coverage, and a landing's is for one site at its dose's pressure. The bonds and the prefactor are rev-vdW-DF2's, and the prefactor goes with the electronic barrier at 300 °C. The lists of fastest steps rank only scissions, chosen transfers and desorption, and not additions or most other reverse steps, which may be faster.", "cycle": {"simulation": "rev-vdW-DF2's at 375 °C", "outcome": "self-limited growth", "its last cycle's balance for each Rh atom, to two figures, without traces but with side reactions, which an endless supply of gas can make huge": "Rh(EtCp)(cod)(g) + 13 H2(g) + 3.2 NH3(g) → Rh(s) + 0.33 C2H4(g) + 0.9 HCN(g) + 1.2 N2(g) + 13 CH4(g)", "route": "One closed route along that cycle's net flows, for one unit of Rh. Others run beside it, so its net reaction needn't be the balance. On balance this route takes up no NH3.", "net": {"reaction": "Rh(EtCp)(cod)(g) + 39/2 H2(g) → Rh(s) + 15 CH4(g)", "electronic energy, and free energy at 200, 300 and 400 °C with each gas at 1 bar, in eV": {"rev-vdW-DF2": [-15.0, -10.27, -9.85, -9.37], "r²SCAN+rVV10": [-16.86, -12.12, -11.71, -11.22], "optB88-vdW": [-14.99, -10.25, -9.84, -9.35], "RPBE": [-17.35, -12.62, -12.2, -11.72]}, "agreement": "The functionals agree on the sign at 300 °C, where they differ by up to 2.36 eV, or 22% of its mean size.", "by_other_methods": {"about": "Enthalpy at 298 K, partly from measurement. The gases and the solid's free atoms are in each method, in Gaussians, with rev-vdW-DF2's vibrations. The atoms condense by their elements' measured enthalpies of sublimation (CRC Handbook, 2000), and a compound forms from its elements in rev-vdW-DF2. It has no spin–orbit coupling, whose lowering of a heavy atom would put deposition further downhill. No rate or simulation uses it. Against the tabulated enthalpies of 12 reductions of gaseous halides and oxides by H₂, the mean absolute error was 0.46 eV (20% of the mean size) in ωB97M-V, 0.55 (23%) in ωB97M(2) and 0.35 (15%) in CCSD(T). So ωB97M-V missed our pass mark (0.5 eV and 15%). On the 26 reactions by which the slabs' methods were checked, the mean absolute error was 0.72 eV (21% of the mean size) in ωB97M-V, 0.85 (25%) in ωB97M(2) and 0.32 (9.4%) in CCSD(T). On the 3 that burn ligands, the mean absolute error was 1.68 eV (2.7% of the mean size) in ωB97M-V, 1.68 (2.7%) in ωB97M(2) and 0.32 (2.1%) in CCSD(T) (on the 1 that gave a value). No scored case had Rh or Ir.", "enthalpy_at_25_°C_eV": {"CCSD(T)": -13.24, "ωB97M-V": -14.23, "ωB97M(2)": -13.46}}}, "doses": [{"dose": "Rh(EtCp)(cod)", "sum": "Rh(EtCp)(cod)(g) → Rh(s) + CCHCHC(C)CHC* + 2 CCHCHC* + 7 H2(g)", "steps": [{"step": "Rh(EtCp)(cod)(g) → Rh(EtCp)(cod)*", "rev-vdW-DF2": [-1.56, 0.0, 3.7, 3.6, 3.6], "r²SCAN+rVV10": [-1.96, 0.0, 3.7, 3.6, 3.6], "optB88-vdW": [-1.63, 0.0, 3.7, 3.6, 3.6], "RPBE": [0.37, 0.37, -5.2, -4.4, -3.8]}, {"step": "Rh(EtCp)(cod)* → Rh(cyclo[C(CHCH3)CHCHCHCH])(cod)* + H*", "rev-vdW-DF2": [-1.87, 0.33, 10.4, 10.8, 11.1], "r²SCAN+rVV10": [-2.1, 0.25, 11.3, 11.5, 11.7], "optB88-vdW": [-1.77, 0.48, 8.8, 9.5, 10.0], "RPBE": [-0.56, 0.69, 6.6, 7.6, 8.4], "bonds_at_the_saddle": "C–H 1.43 Å", "log10_prefactor": 13.7}, {"step": "Rh(cyclo[C(CHCH3)CHCHCHCH])(cod)* → Rh(cod)* + cyclo[C(CHCH3)CHCHCHCH]*", "rev-vdW-DF2": [-0.7, 0.05, 12.8, 12.9, 12.9], "r²SCAN+rVV10": [-0.78, 0.04, 12.9, 13.0, 13.0], "optB88-vdW": [-0.7, 0.05, 12.8, 12.9, 13.0], "RPBE": [-1.11, 0.03, 13.0, 13.1, 13.1], "bonds_at_the_saddle": "Rh–C 2.34 Å", "log10_prefactor": 13.3}, {"step": "Rh(cod)* → Rh(cyclo[CH2CH2CHCHCH2CHCHCH])* + H*", "rev-vdW-DF2": [0.12, 0.98, 3.3, 4.9, 6.0], "r²SCAN+rVV10": [0.09, 0.9, 4.1, 5.5, 6.6], "optB88-vdW": [0.18, 1.06, 2.4, 4.2, 5.4], "RPBE": [0.2, 1.36, -0.8, 1.5, 3.2], "bonds_at_the_saddle": "C–H 1.18 Å", "log10_prefactor": 13.5}, {"step": "Rh(cyclo[CH2CH2CHCHCH2CHCHCH])* → Rh* + cyclo[CH2CH2CHCHCH2CHCHCH]*", "note": "Its top is the highest of several saddles.", "rev-vdW-DF2": [0.19, 1.14, 1.4, 3.3, 4.5], "r²SCAN+rVV10": [-0.02, 1.01, 2.8, 4.4, 5.5], "optB88-vdW": [0.3, 1.21, 0.6, 2.6, 4.0], "RPBE": [1.02, 1.96, -7.3, -4.0, -1.6], "bonds_at_the_saddle": "Rh–C 2.02 Å", "log10_prefactor": 13.3}, {"step": "cyclo[CH2CH2CHCHCH2CHCHCH]* → cyclo[CH2CHCHCHCH2CHCHCH]* + H*", "rev-vdW-DF2": [-0.43, 0.4, 9.9, 10.5, 10.9], "r²SCAN+rVV10": [-0.5, 0.38, 10.1, 10.6, 11.0], "optB88-vdW": [-0.34, 0.5, 8.9, 9.6, 10.2], "RPBE": [-0.25, 0.55, 8.4, 9.2, 9.8], "bonds_at_the_saddle": "C–H 1.48 Å", "log10_prefactor": 14.0}, {"step": "cyclo[CH2CHCHCHCH2CHCHCH]* → cyclo[CCHCH2CHCHCHCH2CH]* + H*", "rev-vdW-DF2": [0.06, 0.55, 8.6, 9.4, 10.0], "r²SCAN+rVV10": [0.03, 0.55, 8.5, 9.3, 9.9], "optB88-vdW": [0.13, 0.62, 7.8, 8.7, 9.4], "RPBE": [0.11, 0.61, 7.9, 8.8, 9.5], "bonds_at_the_saddle": "C–H 1.62 Å", "log10_prefactor": 14.2}, {"step": "cyclo[CCHCH2CHCHCHCH2CH]* → cyclo[CCCH2CHCHCHCH2CH]* + H*", "rev-vdW-DF2": [-0.12, 0.45, 9.4, 10.1, 10.5], "r²SCAN+rVV10": [-0.14, 0.46, 9.3, 10.0, 10.4], "optB88-vdW": [-0.06, 0.51, 8.8, 9.5, 10.1], "RPBE": [-0.08, 0.5, 8.9, 9.6, 10.1], "bonds_at_the_saddle": "C–H 1.57 Å", "log10_prefactor": 14.0}, {"step": "cyclo[CCCH2CHCHCHCH2CH]* → cyclo[CCCH2CHCHCCH2CH]* + H*", "rev-vdW-DF2": [-0.08, 0.58, 8.2, 9.0, 9.6], "r²SCAN+rVV10": [-0.11, 0.59, 8.0, 8.9, 9.5], "optB88-vdW": [0.08, 0.73, 6.6, 7.7, 8.5], "RPBE": [0.13, 0.79, 6.0, 7.2, 8.1], "bonds_at_the_saddle": "C–H 1.52 Å", "log10_prefactor": 14.1}, {"step": "cyclo[CCCH2CHCHCCH2CH]* → cyclo[CCCH2CHCHCCHCH]* + H*", "rev-vdW-DF2": [-0.29, 0.53, 9.0, 9.7, 10.3], "r²SCAN+rVV10": [-0.36, 0.49, 9.4, 10.1, 10.6], "optB88-vdW": [-0.18, 0.66, 7.6, 8.6, 9.3], "RPBE": [-0.19, 0.64, 7.9, 8.8, 9.5], "bonds_at_the_saddle": "C–H 1.49 Å", "log10_prefactor": 14.4}, {"step": "cyclo[CCCH2CHCHCCHCH]* → cyclo[CCCHCHCCHCHCH]* + H*", "rev-vdW-DF2": [-0.32, 0.69, 7.0, 8.1, 8.8], "r²SCAN+rVV10": [-0.42, 0.64, 7.4, 8.4, 9.2], "optB88-vdW": [-0.28, 0.76, 6.1, 7.4, 8.3], "RPBE": [-0.28, 0.75, 6.2, 7.5, 8.3], "bonds_at_the_saddle": "C–H 1.48 Å", "log10_prefactor": 14.1}, {"step": "cyclo[CCCHCHCCHCHCH]* → CCHCHCHCCHCHC*", "rev-vdW-DF2": [-0.56, 0.98, 3.1, 4.8, 6.1], "r²SCAN+rVV10": [-0.74, 0.96, 3.2, 4.9, 6.2], "optB88-vdW": [-0.52, 1.02, 2.5, 4.4, 5.7], "RPBE": [-0.53, 1.0, 2.8, 4.6, 5.9], "bonds_at_the_saddle": "C–C 1.95 Å", "log10_prefactor": 13.4}, {"step": "cyclo[C(CHCH3)CHCHCHCH]* → cyclo[C(CHCH2)CHCHCHCH]* + H*", "rev-vdW-DF2": [-0.15, 0.6, 7.4, 8.3, 9.0], "r²SCAN+rVV10": [-0.24, 0.57, 7.7, 8.6, 9.2], "optB88-vdW": [-0.04, 0.71, 6.2, 7.4, 8.2], "RPBE": [0.04, 0.75, 5.9, 7.1, 7.9], "bonds_at_the_saddle": "C–H 1.34 Å", "log10_prefactor": 13.6}, {"step": "cyclo[C(CHCH2)CHCHCHCH]* → cyclo[C(CHCH)CHCHCHCH]* + H*", "rev-vdW-DF2": [0.0, 0.54, 8.7, 9.5, 10.0], "r²SCAN+rVV10": [-0.07, 0.51, 9.0, 9.7, 10.2], "optB88-vdW": [0.11, 0.64, 7.6, 8.5, 9.2], "RPBE": [0.12, 0.66, 7.4, 8.4, 9.1], "bonds_at_the_saddle": "C–H 1.61 Å", "log10_prefactor": 14.2}, {"step": "cyclo[C(CHCH)CHCHCHCH]* → cyclo[C(CHC)CHCHCHCH]* + H*", "rev-vdW-DF2": [0.0, 0.55, 8.5, 9.3, 9.9], "r²SCAN+rVV10": [-0.05, 0.56, 8.4, 9.3, 9.9], "optB88-vdW": [0.05, 0.62, 7.8, 8.8, 9.4], "RPBE": [0.02, 0.59, 8.0, 9.0, 9.6], "bonds_at_the_saddle": "C–H 1.59 Å", "log10_prefactor": 14.2}, {"step": "CCHCHCHCCHCHC* → CHCHCHC* + CCHCHC*", "rev-vdW-DF2": [0.26, 1.37, -0.4, 2.1, 3.9], "r²SCAN+rVV10": [0.2, 1.45, -1.3, 1.3, 3.2], "optB88-vdW": [0.35, 1.34, -0.1, 2.3, 4.1], "RPBE": [0.24, 1.23, 1.1, 3.3, 4.9], "bonds_at_the_saddle": "C–C 1.98 Å", "log10_prefactor": 14.1}, {"step": "cyclo[C(CHC)CHCHCHCH]* → CHCHCHC(CH)CHC*", "rev-vdW-DF2": [0.55, 1.17, 0.9, 3.0, 4.5], "r²SCAN+rVV10": [0.51, 1.19, 0.7, 2.8, 4.3], "optB88-vdW": [0.66, 1.26, -0.1, 2.2, 3.8], "RPBE": [0.67, 1.26, -0.1, 2.2, 3.8], "bonds_at_the_saddle": "C–C 1.99 Å", "log10_prefactor": 13.3}, {"step": "CHCHCHC(CH)CHC* → CCHCHC(CH)CHC* + H*", "rev-vdW-DF2": [-0.14, 0.44, 9.7, 10.4, 10.8], "r²SCAN+rVV10": [-0.21, 0.41, 10.0, 10.6, 11.0], "optB88-vdW": [-0.07, 0.51, 9.0, 9.8, 10.3], "RPBE": [-0.1, 0.49, 9.2, 9.9, 10.5], "bonds_at_the_saddle": "C–H 1.59 Å", "log10_prefactor": 14.2}, {"step": "CCHCHC(CH)CHC* → CCHCHC(C)CHC* + H*", "rev-vdW-DF2": [-0.15, 0.42, 10.3, 10.9, 11.3], "r²SCAN+rVV10": [-0.17, 0.44, 10.0, 10.7, 11.1], "optB88-vdW": [-0.15, 0.42, 10.2, 10.8, 11.3], "RPBE": [-0.29, 0.3, 11.5, 11.9, 12.2], "bonds_at_the_saddle": "C–H 1.59 Å", "log10_prefactor": 14.6}, {"step": "CHCHCHC* → CCHCHC* + H*", "rev-vdW-DF2": [-0.25, 0.33, 10.8, 11.2, 11.5], "r²SCAN+rVV10": [-0.31, 0.3, 11.0, 11.4, 11.7], "optB88-vdW": [-0.21, 0.38, 10.2, 10.7, 11.1], "RPBE": [-0.23, 0.36, 10.4, 10.9, 11.3], "bonds_at_the_saddle": "C–H 1.57 Å", "log10_prefactor": 14.1}, {"step": "2 H* → H2*, with no saddle by assumption", "times": "7", "note": "Many starts of H2* fell apart as they relaxed on the learned potential PET-MAD, so the simulation lets it split and rejoin with no saddle, beside any path that has one. DFT didn't test that.", "reaction_energy_eV": {"rev-vdW-DF2": 0.57, "r²SCAN+rVV10": 0.62, "optB88-vdW": 0.53, "RPBE": 0.53}}, {"step": "H2* → H2(g)", "times": "7", "rev-vdW-DF2": [0.47, 0.47, 9.4, 10.2, 10.7], "r²SCAN+rVV10": [0.65, 0.65, 7.4, 8.6, 9.3], "optB88-vdW": [0.39, 0.39, 10.3, 10.9, 11.3], "RPBE": [0.22, 0.22, 12.0, 12.3, 12.6], "log10_prefactor": 14.3}, {"step": "Rh* → Rh(s)", "reaction_energy_eV": {"rev-vdW-DF2": -1.55, "r²SCAN+rVV10": -1.62, "optB88-vdW": -1.47, "RPBE": -1.36}}]}, {"dose": "H2", "sum": "CCHCHC(C)CHC* + 2 CCHCHC* + 53/2 H2(g) → 15 CH4(g)", "steps": [{"step": "CCHCHC(C)CHC* → CCHCHCCHC* + C*", "rev-vdW-DF2": [0.17, 1.19, 0.7, 2.9, 4.4], "r²SCAN+rVV10": [-0.02, 1.19, 0.7, 2.8, 4.4], "optB88-vdW": [0.27, 1.19, 0.7, 2.9, 4.4], "RPBE": [0.36, 1.22, 0.4, 2.6, 4.1], "bonds_at_the_saddle": "C–C 2.33 Å", "log10_prefactor": 13.3}, {"step": "CCHCHCCHC* → CHCCHCHC* + C*", "rev-vdW-DF2": [0.24, 1.34, -0.4, 2.0, 3.8], "r²SCAN+rVV10": [0.23, 1.43, -1.3, 1.3, 3.1], "optB88-vdW": [0.16, 1.23, 0.8, 3.0, 4.6], "RPBE": [0.08, 1.16, 1.5, 3.6, 5.1], "bonds_at_the_saddle": "C–C 2.15 Å", "log10_prefactor": 13.8}, {"step": "CHCCHCHC* → CCHCHC* + CH*", "rev-vdW-DF2": [-0.42, 0.83, 4.2, 5.6, 6.7], "r²SCAN+rVV10": [-0.61, 0.8, 4.5, 5.9, 6.9], "optB88-vdW": [-0.27, 0.89, 3.6, 5.1, 6.3], "RPBE": [-0.22, 0.88, 3.6, 5.2, 6.3], "bonds_at_the_saddle": "C–C 2.35 Å", "log10_prefactor": 13.0}, {"step": "H2(g) → H2*", "times": "53/2", "rev-vdW-DF2": [-0.47, 0.0, 5.8, 5.7, 5.7], "r²SCAN+rVV10": [-0.65, 0.0, 5.8, 5.7, 5.7], "optB88-vdW": [-0.39, 0.0, 5.8, 5.7, 5.7], "RPBE": [-0.22, 0.0, 5.8, 5.7, 5.7]}, {"step": "H2* → 2 H*", "times": "53/2", "rev-vdW-DF2": [-0.57, 0.02, 13.0, 13.1, 13.1], "r²SCAN+rVV10": [-0.62, 0.01, 13.0, 13.1, 13.1], "optB88-vdW": [-0.53, 0.04, 13.0, 13.1, 13.1], "RPBE": [-0.53, 0.03, 13.0, 13.1, 13.1], "bonds_at_the_saddle": "H–H 1.17 Å", "log10_prefactor": 13.3}, {"step": "CCHCHC* + H* → CHCHCHC*", "times": "3", "rev-vdW-DF2": [0.25, 0.58, 7.1, 8.2, 9.0], "r²SCAN+rVV10": [0.31, 0.62, 6.7, 7.8, 8.7], "optB88-vdW": [0.21, 0.58, 7.0, 8.1, 8.9], "RPBE": [0.23, 0.59, 7.0, 8.1, 8.9], "bonds_at_the_saddle": "C–H 1.57 Å", "log10_prefactor": 13.3}, {"step": "CHCHCHC* → CHCHC* + CH*", "times": "3", "rev-vdW-DF2": [0.0, 0.92, 3.6, 5.3, 6.4], "r²SCAN+rVV10": [-0.09, 0.96, 3.2, 4.9, 6.1], "optB88-vdW": [0.0, 0.94, 3.4, 5.1, 6.3], "RPBE": [-0.01, 0.94, 3.5, 5.1, 6.3], "bonds_at_the_saddle": "C–C 1.94 Å", "log10_prefactor": 13.4}, {"step": "CHCHC* → CHC* + CH*", "times": "3", "rev-vdW-DF2": [-0.07, 1.14, 2.0, 4.1, 5.5], "r²SCAN+rVV10": [-0.16, 1.19, 1.5, 3.6, 5.1], "optB88-vdW": [0.0, 1.17, 1.7, 3.8, 5.2], "RPBE": [-0.01, 1.18, 1.6, 3.7, 5.2], "bonds_at_the_saddle": "C–C 2.00 Å", "log10_prefactor": 14.1}, {"step": "CHC* + H* → C2H2*", "times": "3", "rev-vdW-DF2": [-0.27, 0.7, 6.0, 7.3, 8.3], "r²SCAN+rVV10": [-0.17, 0.75, 5.4, 6.8, 7.8], "optB88-vdW": [-0.4, 0.7, 6.0, 7.3, 8.3], "RPBE": [-0.39, 0.7, 6.0, 7.3, 8.2], "bonds_at_the_saddle": "C–H 1.61 Å", "log10_prefactor": 13.5}, {"step": "C2H2* → 2 CH*", "times": "3", "rev-vdW-DF2": [-0.46, 0.68, 6.0, 7.1, 8.0], "r²SCAN+rVV10": [-0.57, 0.65, 6.3, 7.4, 8.2], "optB88-vdW": [-0.4, 0.73, 5.4, 6.7, 7.6], "RPBE": [-0.4, 0.72, 5.5, 6.8, 7.7], "bonds_at_the_saddle": "C–C 2.31 Å", "log10_prefactor": 13.1}, {"step": "C* + H* → CH*", "times": "2", "rev-vdW-DF2": [-0.28, 0.74, 5.5, 6.9, 7.8], "r²SCAN+rVV10": [-0.17, 0.82, 4.7, 6.2, 7.3], "optB88-vdW": [-0.35, 0.74, 5.5, 6.9, 7.9], "RPBE": [-0.37, 0.73, 5.6, 7.0, 8.0], "bonds_at_the_saddle": "C–H 1.61 Å", "log10_prefactor": 13.4}, {"step": "CH* + H* → CH2*", "times": "15", "rev-vdW-DF2": [0.59, 0.64, 6.3, 7.5, 8.4], "r²SCAN+rVV10": [0.65, 0.69, 5.7, 7.1, 8.0], "optB88-vdW": [0.56, 0.64, 6.3, 7.6, 8.4], "RPBE": [0.55, 0.62, 6.6, 7.8, 8.6], "bonds_at_the_saddle": "C–H 1.44 Å", "log10_prefactor": 13.2}, {"step": "CH2* + H* → CH3*", "times": "15", "rev-vdW-DF2": [0.18, 0.59, 6.7, 7.9, 8.7], "r²SCAN+rVV10": [0.23, 0.64, 6.1, 7.4, 8.3], "optB88-vdW": [0.12, 0.58, 6.8, 7.9, 8.8], "RPBE": [0.14, 0.58, 6.8, 7.9, 8.8], "bonds_at_the_saddle": "C–H 1.58 Å", "log10_prefactor": 13.1}, {"step": "CH3* + H* → CH4*", "times": "15", "rev-vdW-DF2": [0.05, 0.67, 6.7, 8.0, 9.0], "r²SCAN+rVV10": [0.22, 0.79, 5.3, 6.9, 8.1], "optB88-vdW": [-0.15, 0.57, 7.7, 8.9, 9.8], "RPBE": [-0.47, 0.44, 9.0, 10.0, 10.7], "bonds_at_the_saddle": "C–H 1.55 Å", "log10_prefactor": 13.9}, {"step": "CH4* → CH4(g)", "times": "15", "rev-vdW-DF2": [0.14, 0.14, 11.2, 11.3, 11.3], "r²SCAN+rVV10": [0.21, 0.21, 10.6, 10.8, 10.9], "optB88-vdW": [0.19, 0.19, 10.8, 10.9, 11.0], "RPBE": [-0.11, 0.0, 13.0, 13.1, 13.1], "log10_prefactor": 12.6}]}]}, "competing_reactions": {"fastest_steps_of_each_reactant_and_ligand": {"Rh(EtCp)(cod)*": [{"step": "Rh(EtCp)(cod)* → Rh(cyclo[C(CHCH3)CHCHCHCH])(cod)* + H*", "values": "as above"}, {"step": "Rh(EtCp)(cod)* → Rh(cyclo[CH2CH2CHCHCH2CHCHCH])(EtCp)* + H*", "rev-vdW-DF2": [-1.77, 0.65, 7.1, 8.1, 8.8], "r²SCAN+rVV10": [-2.12, 0.65, 7.1, 8.1, 8.8], "optB88-vdW": [-1.59, 0.65, 7.0, 8.0, 8.7], "RPBE": [-0.25, 0.82, 5.3, 6.6, 7.5], "bonds_at_the_saddle": "C–H 1.57 Å", "log10_prefactor": 13.8}, {"step": "Rh(EtCp)(cod)* → Rh(cod)* + (EtCp)*", "note": "Its top isn't a converged saddle, but is held where a learned potential's was.", "rev-vdW-DF2": [-2.12, 0.65, 5.8, 6.9, 7.8], "r²SCAN+rVV10": [-2.32, 0.65, 5.7, 6.9, 7.7], "optB88-vdW": [-2.09, 0.7, 5.2, 6.5, 7.4], "RPBE": [-1.4, 0.75, 4.7, 6.0, 7.0], "log10_prefactor": 12.6}, {"step": "Rh(EtCp)(cod)* → Rh(EtCp)(cod)(g)", "rev-vdW-DF2": [1.56, 1.56, 1.2, 4.0, 6.0], "r²SCAN+rVV10": [1.96, 1.96, -3.0, 0.5, 3.0], "optB88-vdW": [1.63, 1.63, 0.5, 3.5, 5.5], "RPBE": [-0.37, 0.0, 13.0, 13.1, 13.1], "log10_prefactor": 17.8}], "NH3*": [{"step": "NH3* → NH3(g)", "rev-vdW-DF2": [1.14, 1.14, 4.3, 6.2, 7.5], "r²SCAN+rVV10": [1.26, 1.26, 3.0, 5.1, 6.5], "optB88-vdW": [1.13, 1.13, 4.4, 6.2, 7.5], "RPBE": [0.59, 0.59, 10.1, 11.0, 11.6], "log10_prefactor": 16.2}, {"step": "NH3* + NH* → 2 NH2*", "rev-vdW-DF2": [0.42, 1.15, 1.4, 3.3, 4.6], "r²SCAN+rVV10": [0.39, 1.19, 1.0, 2.9, 4.3], "optB88-vdW": [0.41, 1.15, 1.4, 3.3, 4.6], "RPBE": [0.48, 1.18, 1.1, 3.1, 4.4], "bonds_at_the_saddle": "N–H 1.21 Å, H–N 1.38 Å", "log10_prefactor": 13.4}, {"step": "NH3* + N* → NH2* + NH*", "rev-vdW-DF2": [0.05, 1.18, 1.1, 3.0, 4.3], "r²SCAN+rVV10": [0.06, 1.26, 0.1, 2.2, 3.7], "optB88-vdW": [0.04, 1.16, 1.2, 3.1, 4.4], "RPBE": [0.16, 1.21, 0.7, 2.6, 4.0], "bonds_at_the_saddle": "N–H 1.15 Å, N–H 1.61 Å", "log10_prefactor": 13.3}, {"step": "NH3* → NH2* + H*", "rev-vdW-DF2": [0.13, 1.37, -0.7, 1.6, 3.2], "r²SCAN+rVV10": [0.05, 1.38, -0.8, 1.5, 3.1], "optB88-vdW": [0.19, 1.42, -1.3, 1.1, 2.7], "RPBE": [0.29, 1.52, -2.3, 0.2, 2.0], "bonds_at_the_saddle": "N–H 1.43 Å", "log10_prefactor": 13.6}], "H2*": [{"step": "H2* → 2 H*", "values": "as above"}, {"step": "H2* → H2(g)", "values": "as above"}], "(EtCp)*": [{"step": "(EtCp)* → cyclo[C(CHCH3)CHCHCHCH]* + H*", "rev-vdW-DF2": [-0.46, 0.34, 10.3, 10.8, 11.2], "r²SCAN+rVV10": [-0.56, 0.31, 10.7, 11.1, 11.4], "optB88-vdW": [-0.39, 0.43, 9.4, 10.1, 10.5], "RPBE": [-0.27, 0.48, 8.9, 9.7, 10.2], "bonds_at_the_saddle": "C–H 1.42 Å", "log10_prefactor": 13.8}], "cod*": [{"step": "cod* → cyclo[CH2CH2CHCHCH2CHCHCH]* + H*", "rev-vdW-DF2": [-0.63, 0.23, 11.5, 11.7, 11.9], "r²SCAN+rVV10": [-0.7, 0.22, 11.5, 11.7, 11.9], "optB88-vdW": [-0.54, 0.31, 10.6, 11.0, 11.3], "RPBE": [-0.46, 0.35, 10.1, 10.6, 11.0], "bonds_at_the_saddle": "C–H 1.33 Å", "log10_prefactor": 13.7}, {"step": "cod* → cod(g)", "rev-vdW-DF2": [2.06, 2.06, -3.5, 0.4, 3.1], "r²SCAN+rVV10": [2.57, 2.57, -9.0, -4.1, -0.8], "optB88-vdW": [1.95, 1.95, -2.3, 1.3, 3.9], "RPBE": [-0.06, 0.0, 13.0, 13.1, 13.1], "log10_prefactor": 18.5}]}, "the_precursor_alone": {"about": "One dose and purge of the precursor on the clean face at 400 °C, in rev-vdW-DF2's simulation.", "gases_given_off_less_taken_up_per_nm2": {"H2(g)": 8.6, "Rh(EtCp)(cod)(g)": -1.2}, "left_on_each_nm2": {"CCHCHC(C)CHC*": 1.5, "CCHCHCHC*": 0.98, "CCHCHC*": 0.88}, "one_of_its_routes": "Rh(EtCp)(cod)(g) → Rh(s) + CCHCHC(C)CHC* + 2 CCHCHC* + 7 H2(g)", "steps": [{"step": "Rh(EtCp)(cod)(g) → Rh(EtCp)(cod)*", "values": "as above"}, {"step": "Rh(EtCp)(cod)* → Rh(cyclo[C(CHCH3)CHCHCHCH])(cod)* + H*", "values": "as above"}, {"step": "Rh(cyclo[C(CHCH3)CHCHCHCH])(cod)* → Rh(cod)* + cyclo[C(CHCH3)CHCHCHCH]*", "values": "as above"}, {"step": "Rh(cod)* → Rh(cyclo[CH2CH2CHCHCH2CHCHCH])* + H*", "values": "as above"}, {"step": "Rh(cyclo[CH2CH2CHCHCH2CHCHCH])* → Rh* + cyclo[CH2CH2CHCHCH2CHCHCH]*", "values": "as above"}, {"step": "cyclo[CH2CH2CHCHCH2CHCHCH]* → cyclo[CH2CHCHCHCH2CHCHCH]* + H*", "values": "as above"}, {"step": "cyclo[CH2CHCHCHCH2CHCHCH]* → cyclo[CCHCH2CHCHCHCH2CH]* + H*", "values": "as above"}, {"step": "cyclo[CCHCH2CHCHCHCH2CH]* → cyclo[CCCH2CHCHCHCH2CH]* + H*", "values": "as above"}, {"step": "cyclo[CCCH2CHCHCHCH2CH]* → cyclo[CCCH2CHCHCCH2CH]* + H*", "values": "as above"}, {"step": "cyclo[CCCH2CHCHCCH2CH]* → cyclo[CCCH2CHCHCCHCH]* + H*", "values": "as above"}, {"step": "cyclo[CCCH2CHCHCCHCH]* → cyclo[CCCHCHCCHCHCH]* + H*", "values": "as above"}, {"step": "cyclo[CCCHCHCCHCHCH]* → CCHCHCHCCHCHC*", "values": "as above"}, {"step": "cyclo[C(CHCH3)CHCHCHCH]* → cyclo[C(CHCH2)CHCHCHCH]* + H*", "values": "as above"}, {"step": "cyclo[C(CHCH2)CHCHCHCH]* → cyclo[C(CHCH)CHCHCHCH]* + H*", "values": "as above"}, {"step": "cyclo[C(CHCH)CHCHCHCH]* → cyclo[C(CHC)CHCHCHCH]* + H*", "values": "as above"}, {"step": "CCHCHCHCCHCHC* → CHCHCHC* + CCHCHC*", "values": "as above"}, {"step": "cyclo[C(CHC)CHCHCHCH]* → CHCHCHC(CH)CHC*", "values": "as above"}, {"step": "CHCHCHC(CH)CHC* → CCHCHC(CH)CHC* + H*", "values": "as above"}, {"step": "CCHCHC(CH)CHC* → CCHCHC(C)CHC* + H*", "values": "as above"}, {"step": "CHCHCHC* → CCHCHC* + H*", "values": "as above"}, {"step": "2 H* → H2*, with no saddle by assumption", "times": "7", "values": "as above"}, {"step": "H2* → H2(g)", "times": "7", "values": "as above"}, {"step": "Rh* → Rh(s)", "values": "as above"}]}, "by_thermodynamics": {"about": "Each reactant's most favourable overall reaction by itself or with the film, whatever its rate, among the calculated solids and this network's gases, by rev-vdW-DF2's free energy at 300 °C.", "Rh(EtCp)(cod)": {"reaction": "Rh(EtCp)(cod)(g) → Rh(s) + 39/4 C(s) + 21/4 CH4(g)", "electronic energy, and free energy at 200, 300 and 400 °C with each gas at 1 bar, in eV": {"rev-vdW-DF2": [-5.4, -8.44, -9.0, -9.54], "r²SCAN+rVV10": [-5.55, -8.59, -9.15, -9.69], "optB88-vdW": [-5.59, -8.63, -9.19, -9.73], "RPBE": [-4.87, -7.9, -8.46, -9.0]}, "agreement": "The functionals agree on the sign at 300 °C, where they differ by up to 0.73 eV, or 8% of its mean size."}, "NH3": {"reaction": "NH3(g) → 3/2 H2(g) + 1/2 N2(g)", "electronic energy, and free energy at 200, 300 and 400 °C with each gas at 1 bar, in eV": {"rev-vdW-DF2": [0.84, -0.01, -0.12, -0.24], "r²SCAN+rVV10": [0.99, 0.14, 0.03, -0.09], "optB88-vdW": [0.77, -0.08, -0.19, -0.31], "RPBE": [0.8, -0.05, -0.16, -0.28]}, "agreement": "The functionals disagree on the sign at 300 °C, where they differ by up to 0.22 eV, or 176% of its mean size."}, "H2": "none"}, "decomposition_in_the_gas": {"method": "Single points in Gaussian bases in our DFT code, on PBE0-D3(BJ) structures, for the single steps that a search with the learned potential OrbMol-v2 found likeliest. Saddles have transition-state theory's rates, and bonds that break without one a ceiling, from rejoining at every collision. The rates are for 10 Pa of the vapour in 100 Pa of N2, and are forward ones alone, so less is lost where the products rejoin. Surfaces, chains and routes of several steps aren't counted, and can be far faster. Against 5 measured rates of silanes' and aluminium alkyls' eliminations at high pressure, the rates were off by a mean factor of 18.1 in ωB97M-V, 19.8 in PBE0-D3(BJ) and 86.0 in r²SCAN-D4. As free-energy barriers, in ωB97M-V, 8 differences between them of over 0.2 eV (0.68 on average) were 29% off, and 100% had the right sign. So ωB97M-V missed our pass mark (tenfold, with differences under 50% off and 85% right in sign). No transition metal's rate was checked, nor the slowing at low pressure. These rates aren't in the simulation.", "Rh(EtCp)(cod)": {"fastest_at_400_°C": "Rh(EtCp)(cod) → Rh(EtCp) + cod", "doubts": ["A cyclic diene can pass its hydrogens to the metal and on to another ligand, or lose them as H2, in several steps, which the total lacks.", "Some of these results are doubtful; see the notes after them."], "log10 of a ceiling on the calculated channels' forward rate per second at 200, 300 and 400 °C": {"ωB97M-V": [-15.5, -9.0, -4.5], "PBE0-D3(BJ)": [-16.2, -10.0, -5.5], "r²SCAN-D4": [-12.9, -7.2, -3.3], "ωB97M(2)": [-18.1, -11.7, -7.0]}, "notes_on_the_results": {"doubts": ["The fastest channel, Rh(EtCp)(cod) → Rh(EtCp) + cod, needs a change of spin, so its real rate may be lower by many powers of ten.", "ωB97M-V's energy of Rh(EtCp)(cod) → Rh(EtCp) + cod is 54 kJ/mol below CCSD(T)'s 402 (both electronic), so the main value is unsure."]}}, "NH3": {"fastest_at_400_°C": "NH3 → NH2 + H", "log10 of a ceiling on the calculated channels' forward rate per second at 200, 300 and 400 °C": {"ωB97M-V": [-38.2, -29.6, -23.6], "PBE0-D3(BJ)": [-36.8, -28.6, -22.7], "r²SCAN-D4": [-36.3, -28.1, -22.3], "ωB97M(2)": [-38.4, -29.8, -23.8], "CCSD(T)": [-37.9, -29.4, -23.5]}}, "H2": {"fastest_at_400_°C": "H2 → 2 H", "log10 of a ceiling on the calculated channels' forward rate per second at 200, 300 and 400 °C": {"ωB97M-V": [-39.8, -31.6, -25.8], "PBE0-D3(BJ)": [-38.0, -30.1, -24.5], "r²SCAN-D4": [-39.4, -31.3, -25.6], "ωB97M(2)": [-39.8, -31.6, -25.8], "CCSD(T)": [-40.2, -31.9, -26.1]}}}}, "simulated_growth": {"about": "Simulated every 25 °C. Growth is the metal's atoms a nm² in the last cycle, and counts from 0.15. It's unlimited, as in chemical vapour deposition, if it's over 30 or if a dose of the precursor by itself still deposits over a quarter as much after 200 to 1,900 s of it, on the shared steps, which lack any traps or routes that this cycle's add. That deposit may then still be changing, by tenfold or more. What one reactant deposits otherwise is named at about that share, and etching is a net loss of the metal. Such rates assume an endless supply of gas. Self-limited growth needn't be saturated, since the cycle may clear the residues that stop a reactant by itself. A window is where growth is self-limited, the metal's share of the deposit is within 9 at.% of the film's, the precursor doesn't go on depositing with its residues, and no foreign solid is named. One is named only if it's favoured at the end of every dose (in unlimited growth, of the precursor's), among the elements and the incomplete set of compounds, nearly all binary, that were calculated. The face also has to hold over one atom a nm² of each of its foreign elements, even if only in whole ligands, so a solid may be favoured within a window too. Of several, the one that gains most for each of its atoms is named, though another may be more stable. Where the cycles swing, and no solid passes that test in all of them, one that passes it in over half of them is named. All four functionals put every checked deposition from a halide, a carbonyl or RuO4 too far uphill, by about half of its enthalpy's mean size, so a lack of growth, or etching, may be false even where they agree.", "doubt": "The precursor's carbon has no sink in the model's main runs, so any that stays shuts the face, and limits the growth by assumption. A lack of deposition by the precursor alone, or a window's upper end, is therefore no sign that it's stable. In the other limit, if its carbon can also become graphite with no barrier, which may be too easy, the precursor alone first goes on depositing at 325 °C in rev-vdW-DF2. Only bare C atoms and chains become graphite, so any other fragments can jam the face, and delay that by over 100 K. At 225 to 250 °C in r²SCAN+rVV10; 250 °C in optB88-vdW the cycles don't settle, but swing, and their mean is given. Such swings need the model's uniform layer, and may not be real.", "rev-vdW-DF2": {"outcomes": {"50 to 100 °C": "no growth of Rh", "125 to 250 °C": "no growth of Rh, with solid C favoured", "275 to 300 °C": "self-limited growth", "325 to 350 °C": "self-limited growth, with solid C favoured", "375 to 650 °C": "self-limited growth"}, "°C": [100, 150, 200, 250, 300, 350, 400], "Rh in a cycle": [0, 0.0059, 0, 0.14, 0.33, 1.0, 1.2], "Rh from the precursor alone, with no sink for its carbon": [0, 0, 0, 0, 0, 0, 0], "Rh from the precursor alone, if its residues can form solids, and its carbon graphite, with no barrier": [0, 0, 0, 0.0077, 0, 1.5, 2.5], "earlier_cycles_that_did_grow_where_the_last_doesn't,_if_ten_or_more": {"250 °C": 19}, "C left in broken ligands by its first dose": [17, 21, 21, 20, 20, 19, 19], "at_250_°C_where_the_cycles_give_no_growth": {"left_on_each_nm2": {"CCHCHCHC*": 2.8, "N*": 1.3, "CCHCHC*": 0.55, "C*": 0.53}}}, "r²SCAN+rVV10": {"outcomes": {"50 to 150 °C": "no growth of Rh", "175 to 250 °C": "no growth of Rh, with solid C favoured", "275 °C": "no growth of Rh", "300 to 650 °C": "self-limited growth"}, "°C": [100, 150, 200, 250, 300, 350, 400], "Rh in a cycle": [0, 0.005, 0.0068, 0.078, 0.35, 1.3, 1.3], "Rh from the precursor alone, with no sink for its carbon": [0, 0, 0, 0, 0, 0, 0], "Rh from the precursor alone, if its residues can form solids, and its carbon graphite, with no barrier": [0, 0, 0, 0, 0, 1.1, 2.0], "earlier_cycles_that_did_grow_where_the_last_doesn't,_if_ten_or_more": {"275 °C": 19}, "where_the_layer_swings_from_cycle_to_cycle_so_that_the_last_ones'_mean_is_given": "225 to 250 °C", "C left in broken ligands by its first dose": [17, 22, 22, 21, 20, 20, 19], "at_275_°C_where_the_cycles_give_no_growth": {"left_on_each_nm2": {"CCHCHCHC*": 3.6, "N*": 0.62, "C*": 0.091}, "most_limiting_step": "CCHCHCHC* → CHCHCHC* + C*, in the dose and purge of H2. Its barrier on the bare face is 1.68 eV. Made ten times faster both ways, it raises the growth a few cycles later from 0.071 to 0.3, the most of 39 tried that pile up no residue. Over the last 20 of 200 more cycles the mean growth is 0.35 with that haste, and 0.072 without."}}, "optB88-vdW": {"outcomes": {"50 to 100 °C": "no growth of Rh", "125 to 225 °C": "no growth of Rh, with solid C favoured", "250 °C": "self-limited growth, with solid C favoured", "275 °C": "self-limited growth", "300 to 350 °C": "self-limited growth, with solid C favoured", "375 to 650 °C": "self-limited growth"}, "°C": [100, 150, 200, 250, 300, 350, 400], "Rh in a cycle": [0, 0, 0, 0.16, 0.24, 0.88, 1.2], "Rh from the precursor alone, with no sink for its carbon": [0.017, 0, 0, 0, 0, 0, 0], "Rh from the precursor alone, if its residues can form solids, and its carbon graphite, with no barrier": [0.017, 0, 0, 0, 0, 1.3, 2.7], "where_the_layer_swings_from_cycle_to_cycle_so_that_the_last_ones'_mean_is_given": "250 and 375 °C", "C left in broken ligands by its first dose": [17, 19, 21, 20, 20, 19, 19], "at_225_°C_where_the_cycles_give_no_growth": {"left_on_each_nm2": {"CCHCHCHC*": 1.8, "N*": 1.3, "CCHCHC(C)CHC*": 0.78, "CCHCHC*": 0.7}}}, "RPBE": {"outcomes": {"50 to 650 °C": "no growth of Rh"}, "°C": [100, 150, 200, 250, 300, 350, 400], "Rh in a cycle": [0, 0, 0, 0, 0, 0, 0], "Rh from the precursor alone, with no sink for its carbon": [0, 0, 0, 0, 0, 0, 0], "Rh from the precursor alone, if its residues can form solids, and its carbon graphite, with no barrier": [0, 0, 0, 0, 0, 0, 0], "C left in broken ligands by its first dose": [0, 0, 0, 0, 0, 0, 0], "at_400_°C_where_the_cycles_give_no_growth": {"left_on_each_nm2": {"N*": 1.5}, "most_limiting_step": "Rh(EtCp)(cod)* → Rh(cyclo[C(CHCH3)CHCHCHCH])(cod)* + H*, in the dose and purge of Rh(EtCp)(cod). Its barrier on the bare face is 0.69 eV. Made ten times faster both ways, it raises the growth a few cycles later from 1.1e-07 to 9.6e-07, the most of 57 tried that pile up no residue. Over the last 20 of 200 more cycles the mean growth is 9.8e-07 with that haste, and 1.1e-07 without."}}, "rev-vdW-DF2, if every adsorbate crowds every other": {"50 to 75 °C": "no growth of Rh", "100 to 300 °C": "no growth of Rh, with solid C favoured", "325 to 375 °C": "self-limited growth, with solid C favoured", "400 to 650 °C": "self-limited growth"}}, "one_simulated_cycle": {"about": "Cycle 9 of rev-vdW-DF2's simulation at 375 °C, on each nm². Only the largest amounts are given.", "doses": [{"dose": "Rh(EtCp)(cod)", "gases_given_off_less_taken_up": {"H2(g)": 8.2, "Rh(EtCp)(cod)(g)": -1.2}, "left_after_its_purge": {"CCHCHC(C)CHC*": 1.3, "N*": 1.3, "CCHCHC*": 1.1, "CCHCHCHC*": 0.98}}, {"dose": "NH3", "gases_given_off_less_taken_up": {"H2(g)": 11, "NH3(g)": -7.5, "N2(g)": 1.4, "HCN(g)": 0.71}, "left_after_its_purge": {"N*": 4.9, "CCHCHC*": 1.2, "CCHCHC(C)CHC*": 1.1, "CCHCHCHC*": 0.94, "CN*": 0.32, "CCHC*": 0.053}}, {"dose": "H2", "gases_given_off_less_taken_up": {"H2(g)": -35, "CH4(g)": 16, "NH3(g)": 3.6, "C2H4(g)": 0.4, "HCN(g)": 0.39}, "left_after_its_purge": {"N*": 1.3, "C*": 0.4}}]}, "simulated_window_up_to_400_°C": {"rev-vdW-DF2": "275 to 300 and 375 to 400 °C", "r²SCAN+rVV10": "300 to 400 °C", "optB88-vdW": "275 and 375 to 400 °C", "RPBE": "none", "agreement": "The functionals disagree on whether there is one.", "rev-vdW-DF2, if every adsorbate crowds every other": "400 °C", "what the precursor's own deposition leaves of each window if its carbon can also become graphite with no barrier": {"rev-vdW-DF2": "275 to 300 °C", "r²SCAN+rVV10": "300 to 325 °C", "optB88-vdW": "275 °C"}, "caveat": "Within rev-vdW-DF2's window, a long dose of the precursor by itself favours solid C. It might go on decomposing on that solid, which the model can't show, so a real window may end far lower.", "solids_within_a_cycle": "At 375 °C rev-vdW-DF2 favours solid C after Rh(EtCp)(cod), by 0.82 eV an atom; and C after NH3, by 0.72 eV an atom. The model keeps such atoms on top, for another dose to remove, so a real film may be less pure, or that solid.", "self-limited growth, without the window's other conditions": {"rev-vdW-DF2": "275 to 400 °C", "r²SCAN+rVV10": "300 to 400 °C", "optB88-vdW": "250 to 400 °C", "RPBE": "none"}}}